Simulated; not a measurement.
{"formula": "Ba7Sr2", "space_group": "P-31m", "property": "orbital make-up of the electronic states", "method": {"name": "r²SCAN, with Löwdin's projections of the states", "program": "our DFT code", "known_error": "In our tests on 61 crystals, our DFT code and VASP agreed within 0.05 eV on a centre and 1 point on a share nine times in ten, but another choice of orbitals often changes a share by 10 to 60% of itself, and typically moves a centre by 0.1 eV, or by 0.3 for an early metal's d and 0.7 for a metal's p."}, "notes": ["Our DFT code projects the states on free atoms' orbitals, made orthogonal by Löwdin's method, and our own script averages over energy, so counts and shares are approximate.", "A shell's centre is the mean energy of the middle 80% of its filled states, over all its element's atoms, and its marks are the means around their 10% and 90% points. Its count includes its share of the bonds, so a formally empty shell has one too.", "Energies are from the Fermi level, and states are counted down to −17 eV. A shell may have gaps between its marks, so its centre is a mean and needn't be a level. Weight in a distant band can pull a mark far out, and the centre too.", "Densities of states are of both spins, and are converged to about 5%, except beside narrow peaks and in dips. Those at the Fermi level are averaged over about 0.1 eV, so beside a steep edge they take in its tail.", "The rest of the states lies in shells that aren't named, such as most elements' outer s, or in no orbital, as between the atoms. Most metals' empty p shells aren't projected on, so their neighbours' counts and shares take in part of that weight.", "The empty d shells of Ba and Sr are projected on for the shares, and not for the counts.", "The d shells of Ba and Sr are wide enough to take in part of the neighbours' states, so their weight at the Fermi level can be too high.", "These states are calculated without spin–orbit coupling, which would split Ba 5p."], "caution": "The crystal's structure or ground state is in some doubt; see the notes after the results.", "values": {"filled_shells": {"Ba 5p": {"electrons_per_atom": 6.0, "centre_eV": -14.69, "lower_mark_eV": -14.9, "upper_mark_eV": -14.6}}, "states_at_the_fermi_level_per_eV_per_atom": 1.68, "mean_states_per_eV_per_atom_in_ranges_from_the_fermi_level": {"−1.5 to 0 eV": 1.06, "−0.3 to 0 eV": 1.28, "0 to 0.3 eV": 1.17, "0 to 1.5 eV": 1.84}, "shares_at_the_fermi_level_percent": {"Ba 5d": 78, "Sr 4d": 10, "the rest": 11}, "states_at_the_fermi_level_per_eV_per_atom_of_its_element": {"Ba 5d": 1.69, "Sr 4d": 0.78}}, "structure": {"cell": {"a": 7.909, "c": 10.976}, "sites": [["Ba", "1a", 0, 0, 0], ["Ba", "6k", 0.3373, 0, 0.3287], ["Sr", "2c", "1/3", "2/3", 0]], "relaxed_in": "r²SCAN", "starting_structure": "a calculated one from the Alexandria database"}, "ground_state": {"method": "r²SCAN", "program": "our DFT code", "energy_above_hull_meV_per_atom": 13, "magnetic_order": "antiferromagnetic", "kind_of_order_is_decided_in_this_method": false}, "notes_on_the_results": {"notes": ["Within 1.5 eV of the Fermi level the density of states, per eV and atom and averaged over about 0.1 eV, is highest (2.73) at +1.35 eV. Within 1.5 eV of the Fermi level it is lowest (0.51) at the lower end of that range.", "The remaining notes are on the crystal's structure and ground state.", "The magnetic order is undecided, since the lowest states are too close to rank with confidence. Only some starts reach its moments, and DFT often gives such a metal moments that the real one lacks, so this one's may not be real."]}, "run_times": {"this_property": ["Our DFT code, r²SCAN single point with density of states, 6 runs (18 atoms, 300-point k-mesh for the density of states, spin-polarised): from 6.2 min to 16 min (both of those: 192 k-points) on 16 vCPUs (AMD EPYC), summing to 61 min.", "Of these, the runs added for the analysis of the shells (methods run: r²SCAN) used 7.9 vCPU-hours.", "Of these, the runs added for the analysis of the Fermi level (methods run: r²SCAN) used 8.4 vCPU-hours.", "A calculation may also rest on runs that weren't added for it."]}}